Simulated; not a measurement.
{"formula": "C10H12N6O", "space_group": "C2/c", "property": "refractive index and optical absorption", "method": {"name": "r²SCAN+rVV10 by independent particles, moved to HSE06's gap, without excitons, local fields, phonons or spin–orbit coupling", "program": "dft", "known_error": "In our tests on three crystals of molecules or rare-gas atoms the refractive index was 6 to 9% too high, partly because their relaxed cells are denser than the measured ones."}, "notes": ["Local fields, which are strong in a molecule or a molecular ion, would lower the index most along its bonds, and can halve the birefringence, though they hardly changed a carbonate's.", "The onsets rest on HSE06's gap, which is too narrow in such crystals, and leave out excitons, which lower a real edge and so take back much of that error, or reverse it. In our two tests, that gap lay 0.3 and 0.4 eV above the measured edge of absorption.", "Coordinates of k are in the reciprocal axes of the conventional cell."], "caution": "The crystal's structure or ground state is in some doubt; see the notes after the results.", "values": {"refractive_index_at_long_wavelengths": 1.79, "electronic_permittivity": 3.21, "refractive_index_at_589_nm": 1.91, "refractive_index_at_589_nm_by_polarisation": {"at 8° from c": 1.51, "along b": 1.97, "nearly perpendicular to the bc plane": 2.19}, "birefringence_at_long_wavelengths": 0.458, "birefringence_at_589_nm": 0.678, "abbe_number": null, "onset_of_direct_absorption_at_1_per_μm_eV": 3.12, "onset_above_band_gap_eV": 0.54, "onset_of_direct_absorption_at_10_per_μm_eV": 3.15, "direct_absorption_at_589_nm_per_μm": 0, "efficiency_of_an_ideal_solar_cell_0.5_μm_thick_by_direct_absorption_percent": 2.4}, "structure": {"cell": {"a": 11.384, "b": 16.433, "c": 6.204, "beta": 93.16}, "sites": [["C", "8f", 0.059, 0.1297, 0.0913], ["C", "8f", 0.0896, 0.2344, 0.3678], ["C", "8f", 0.1066, 0.4702, 0.7887], ["C", "8f", 0.1219, 0.3864, 0.8169], ["C", "8f", 0.2046, 0.478, 0.3113], ["H", "8f", 0.0083, 0.0945, 0.4988], ["H", "8f", 0.0441, 0.2724, 0.4797], ["H", "8f", 0.1059, 0.1688, 0.9838], ["H", "8f", 0.1198, 0.0895, 0.1808], ["H", "8f", 0.1326, 0.2716, 0.2505], ["H", "8f", 0.1525, 0.1949, 0.455], ["O", "4e", 0, 0.4145, 0.25], ["N", "4e", 0, 0.182, 0.25], ["N", "4e", 0, 0.4915, 0.25], ["N", "8f", 0.1428, 0.3179, 0.8448], ["N", "8f", 0.2114, 0.0619, 0.6682]], "relaxed_in": "r²SCAN+rVV10", "starting_structure": "a measured one from the Crystallography Open Database"}, "ground_state": {"method": "r²SCAN+rVV10", "program": "dft", "energy_above_hull_meV_per_atom": 379, "magnetic_order": "none"}, "notes_on_the_results": {"notes": ["Every transition is moved up by 0.64 eV, which makes the least direct gap 2.58 eV, as in HSE06. That is also its band gap.", "The transition across r²SCAN+rVV10's least direct gap, at a point near k = (0.74, 0, 0.01), is forbidden or nearly so: its Kane energy 2|p|²/m is under 0.01 eV. The first transition at that point whose mean Kane energy is 1 eV or more lies 0.74 eV higher.", "Direct absorption that is under 1 per μm, but can still matter in a thick piece, begins at the least direct gap of 2.58 eV.", "Some polarisation reaches 1 per μm at 3.12 eV, and each has done so by 3.67 eV. But they don't all reach it at once until 5.99 eV.", "Up to 10 eV, the mean ε₂, smoothed by 0.1 eV, has 6 peaks, of which the lowest in energy and the most prominent are 7.4 at 3.2 eV, 1.3 at 3.8 eV, 2.8 at 7.2 eV and 2.1 at 8.1 eV.", "The mean index rises by 0.1512 from 656 to 486 nm, for an Abbe number of 6.0, which doesn't count, since the crystal absorbs at or near those wavelengths.", "Sunlight (AM1.5G) offers 5.3 mA/cm² above the band gap of 2.58 eV, of which a film 500 nm thick on a mirror, with no reflection at its front, absorbs 1.2. With only the radiative loss of a perfect absorber with that gap, a film's efficiency would be 2.4%.", "The remaining notes are on the crystal's structure and ground state.", "In our tests on crystals of molecules, so narrow a gap in r²SCAN+rVV10 was typically 25 to 40% narrower than HSE06's, which may itself be too narrow."]}, "run_times": {"this_property": ["HSE06 single point with band energies (58 atoms, 16 k-points, bands at 1 k-point): 20 s on 32 vCPUs (AMD EPYC).", "r²SCAN+rVV10 single point with independent-particle optics (58 atoms, 36 k-points, 228 bands, k·p interpolation between the k-points): 35 s on 16 vCPUs (AMD EPYC).", "r²SCAN+rVV10 single point with independent-particle optics (58 atoms, 36 k-points, 1 k-point for the optics, 75 empty bands): 23 s on 16 vCPUs (AMD EPYC).", "Together these used 26 vCPU-minutes."]}}